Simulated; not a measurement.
{"formula": "La5AlS4", "space_group": "I4/m", "property": "relaxed structure and formation energy", "method": {"name": "r²SCAN+rVV10", "program": "dft"}, "notes": ["A learned potential took the relaxation's first steps, and DFT finished it. No distortion of lower symmetry was looked for, except any that an order of spins or orbitals brings, so the crystal may be unstable against one.", "The hull is built from a list of measured and predicted phases of these elements, in the same method. Most of those were relaxed by a learned potential and then loosely by DFT, which in a few left the potential's cell as it was.", "The states at the Fermi level are averaged over about 0.1 eV.", "A label such as La1 counts that element's sites, in the structure's order.", "The formation energy is relative to double hcp La, fcc Al and orthorhombic S₈.", "Our list of phases has no other structure of this formula, so none was compared."], "structure": {"cell": {"a": 9.474, "c": 5.954}, "sites": [["La", "2a", 0, 0, 0], ["La", "8h", 0.1925, 0.3964, 0], ["Al", "2b", 0, 0, 0.5], ["S", "8h", 0.103, 0.6983, 0]], "relaxed_in": "r²SCAN+rVV10", "before_relaxation": {"source": "a guess, made by putting other elements into a known structure and scaling its cell", "space_group": "I4/m", "cell": {"a": 9.426, "c": 5.929}, "sites": [["La", "2a", 0, 0, 0], ["La", "8h", 0.1943, 0.3975, 0], ["Al", "2b", 0, 0, 0.5], ["S", "8h", 0.1024, 0.6989, 0]]}}, "values": {"formation_energy_eV_per_atom": -1.995, "energy_above_hull_meV_per_atom": 71, "cohesive_energy_eV_per_atom": 5.72, "band_gap_eV": 0.0, "states_at_fermi_level_per_eV_per_atom": 0.39, "unenhanced_sommerfeld_coefficient_mJ_per_K2_per_mol_of_atoms": 0.93, "density_g_per_cm3": 5.28, "volume_Å3_per_atom": 26.72, "magnetic_order": "none", "dimensions_of_bonding": 3, "is_polar": false, "nearest_neighbours_Å": {"La–S": 2.94, "La–Al": 2.98}, "neighbours": {"La1": "2 Al at 2.98 Å and 4 S at 3.02 Å", "La2": "5 S (1 at 2.94, 1 at 2.97 and 3 at 2.98 Å) and 1 Al at 3.07 Å", "Al": "6 La (2 at 2.98 and 4 at 3.07 Å) [octahedron]", "S": "6 La at 2.94 to 3.02 Å"}, "lowest_mixture_of_other_formulas": [{"formula": "LaS", "space_group": "Fm-3m", "share_of_atoms": 0.8, "formation_energy_eV_per_atom": -2.466, "structure_is_from": "the Materials Project"}, {"formula": "LaAl", "space_group": "Cmcm", "share_of_atoms": 0.2, "formation_energy_eV_per_atom": -0.467, "structure_is_from": "the Materials Project"}], "energy_above_that_mixture_meV_per_atom": 71}, "notes_on_the_results": {"notes": ["Through its 4 S, La1 shares edges with 4 La, and corners with 12 La (La–S–La 91 to 178°). Through its 5 S, La2 shares edges with 8 La, and corners with 9 La (La–S–La 91 to 178°). That count leaves out Al.", "No lower state came from starting with parallel spins."], "on_the_method": {"known_error": "On compounds with a large volume per atom in our tests, it missed measured formation enthalpies by 0.06 eV per atom and volumes by 1.7% on average. Its competing phases and elements may have used any of our builds. Put on one zero, their energies agreed within 0.13 meV per atom in nine of ten, but about one magnetic run in fifty ended in another state."}}, "run_times": {"relaxation_and_ground_state": ["The learned potential PET-MAD, first guess at the structure, which DFT may not use (10 atoms): 10 s on 4 vCPUs (AMD EPYC).", "r²SCAN+rVV10 single point, 2 runs (10 atoms): 10 s (160 k-points, light settings) and 17 s (32 k-points, spin-polarised) on 4 vCPUs (AMD EPYC).", "r²SCAN+rVV10 single point, 3 runs (10 atoms): from 8 s to 9 s (both of those: 160 k-points, spin-polarised, light settings) on 16 vCPUs (AMD EPYC), summing to 25 s.", "r²SCAN+rVV10 relaxation (10 atoms, 160 k-points, 5 steps): 10 s on 16 vCPUs (AMD EPYC).", "r²SCAN+rVV10 single point with band energies (10 atoms, 180 k-points, bands at 112 k-points): 12 s on 16 vCPUs (AMD EPYC).", "Together these used 15 vCPU-minutes."]}}